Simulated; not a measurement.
{"formula": "C14H16S4", "space_group": "P-1", "property": "band gap", "method": {"name": "HSE06, without phonons or spin–orbit coupling, but for the values that name the coupling", "program": "dft", "known_error": ""}, "values": {"band_gap_eV": 3.08, "gap_type": "direct", "valence_top_at": "Γ", "conduction_bottom_at": "Γ", "least_direct_gap_eV": 3.08, "band_gap_with_spin_orbit_eV": 3.08}, "structure": {"cell": {"a": 5.116, "b": 10.332, "c": 13.346, "alpha": 107.55, "beta": 98.89, "gamma": 89.58}, "sites": [["C", "2i", 0.0497, 0.2871, 0.1076], ["C", "2i", 0.0544, 0.9486, 0.516], ["C", "2i", 0.0462, 0.509, 0.2364], ["C", "2i", 0.0823, 0.4389, 0.1207], ["C", "2i", 0.1403, 0.5867, 0.7409], ["C", "2i", 0.1717, 0.7202, 0.8286], ["C", "2i", 0.2591, 0.5575, 0.6546], ["C", "2i", 0.2415, 0.9355, 0.3452], ["C", "2i", 0.3467, 0.9659, 0.1742], ["C", "2i", 0.3625, 0.8965, 0.2594], ["C", "2i", 0.4307, 0.2456, 0.8811], ["C", "2i", 0.4435, 0.1026, 0.8929], ["C", "2i", 0.459, 0.2217, 0.7641], ["C", "2i", 0.4443, 0.4367, 0.4837], ["H", "2i", -0.0749, 0.4677, 0.0669], ["H", "2i", 0.0279, 0.3884, 0.7506], ["H", "2i", -0.0052, 0.776, 0.9754], ["H", "2i", 0.1614, 0.8083, 0.799], ["H", "2i", 0.149, 0.9494, 0.1255], ["H", "2i", 0.2318, 0.2523, 0.1438], ["H", "2i", 0.2356, 0.52, 0.2903], ["H", "2i", 0.2488, 0.2956, 0.9014], ["H", "2i", 0.2525, 0.0484, 0.8581], ["H", "2i", 0.2653, 0.1936, 0.713], ["H", "2i", 0.2721, 0.4666, 0.103], ["H", "2i", 0.3659, 0.7276, 0.8788], ["H", "2i", 0.3817, 0.076, 0.2075], ["H", "2i", 0.4019, 0.6902, 0.0669], ["H", "2i", 0.4647, 0.6889, 0.2517], ["H", "2i", 0.5117, 0.8979, 0.0246], ["S", "2i", 0.0389, 0.0781, 0.3714], ["S", "2i", 0.2195, 0.3965, 0.5563], ["S", "2i", 0.2785, 0.85, 0.4431], ["S", "2i", 0.4636, 0.678, 0.6291]], "relaxed_in": "r²SCAN+rVV10", "starting_structure": "a measured one from the Crystallography Open Database"}, "ground_state": {"method": "r²SCAN+rVV10", "program": "dft", "energy_above_hull_meV_per_atom": 156, "band_gap_eV": 2.18, "magnetic_order": "none"}, "notes_on_the_results": {"notes": ["Spin–orbit coupling doesn't change the gap in r²SCAN on this structure, and so is taken not to change HSE06's.", "The remaining notes are on the crystal's structure and ground state.", "Its volume ends 7% smaller than in the measured structure from which it began. The calculation leaves out thermal and zero-point expansion."]}, "run_times": {"this_property": ["HSE06 single point with band energies (68 atoms, 20 k-points, bands at 6 k-points): 72 s on 32 vCPUs (Intel Xeon).", "r²SCAN single point, 2 runs (68 atoms): 5 s (16 k-points) and 12 s (72 k-points) on 16 vCPUs (AMD EPYC).", "r²SCAN single point with band energies, 2 runs (68 atoms, 16 k-points): 12 s (bands at 7 k-points) and 94 s (bands at 85 k-points) on 16 vCPUs (Intel Xeon).", "r²SCAN+SOC single point with band energies (68 atoms, 16 k-points, with a search for the band edges over many further k-points): 62 s on 16 vCPUs (Intel Xeon).", "Together these used 88 vCPU-minutes.", "Of these, the runs added for a study of the band edges with spin–orbit coupling (methods run: r²SCAN, r²SCAN+SOC) used 49 vCPU-minutes.", "A calculation may also rest on runs that weren't added for it."]}}